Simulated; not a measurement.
{"formula": "Cu3Fe4(PO4)6", "space_group": "P-1", "property": "band gap", "method": {"name": "HSE06, without phonons or spin–orbit coupling", "program": "dft", "known_error": "In our tests on 44 magnetic insulators of 3d metals, HSE06 missed the measured gap, mostly an edge of absorption, by 0.7 eV on average, and was usually too wide."}, "notes": ["Whether the gap is direct is judged in the zone of the magnetic cell, which is twice as large as the crystal's primitive cell and folds its bands.", "Excitations within a partly filled d shell can absorb light far below this gap.", "The remaining notes are on the crystal's structure and ground state.", "r²SCAN+U can choose the wrong magnetic order, or give one to a crystal that really has none."], "structure": {"cell": {"a": 6.269, "b": 7.871, "c": 9.348, "alpha": 105.53, "beta": 106.68, "gamma": 101.16}, "sites": [["Cu", "1a", 0, 0, 0], ["Cu", "2i", 0.2591, 0.7986, 0.265], ["Fe", "2i", 0.0452, 0.7202, 0.5213], ["Fe", "2i", 0.3879, 0.447, 0.118], ["P", "2i", 0.0945, 0.6012, 0.8343], ["P", "2i", 0.2309, 0.1468, 0.7728], ["P", "2i", 0.4067, 0.2289, 0.3782], ["O", "2i", 0.0219, 0.1983, 0.6743], ["O", "2i", 0.0698, 0.5565, 0.6573], ["O", "2i", 0.1223, 0.528, 0.1587], ["O", "2i", 0.1167, 0.7981, 0.9207], ["O", "2i", 0.2042, 0.9461, 0.7013], ["O", "2i", 0.2272, 0.1924, 0.9455], ["O", "2i", 0.2514, 0.2749, 0.4723], ["O", "2i", 0.2961, 0.0356, 0.2503], ["O", "2i", 0.3093, 0.5437, 0.9162], ["O", "2i", 0.3562, 0.7492, 0.4996], ["O", "2i", 0.4403, 0.3626, 0.288], ["O", "2i", 0.4628, 0.2646, 0.7767]], "relaxed_in": "r²SCAN+U (U = 2.5 eV on Fe)", "starting_structure": "a calculated one from the Open Quantum Materials Database"}, "values": {"band_gap_eV": 3.53, "gap_type": "indirect, but nearly direct", "least_direct_gap_eV": 3.54, "sizes_of_the_largest_moments_within_atomic_spheres_μB": {"Fe": 4.0, "Cu": 0.82, "O": 0.13}}, "ground_state": {"method": "r²SCAN+U", "program": "dft", "energy_above_hull_meV_per_atom": 0, "band_gap_eV": 1.02, "magnetic_order": "antiferromagnetic"}, "run_times": {"this_property": ["HSE06 single point with band energies (74 atoms, 6 k-points, bands at 6 k-points, spin-polarised): 88 s on 32 vCPUs (AMD EPYC)."]}}